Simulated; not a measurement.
{"property": "formation energy and charge levels of a defect in a 2D semiconductor or insulator", "host": "monolayer MoTe₂ (2H)", "formula": "MoTe2", "defect": "Pd on a site of Mo beside an adatom of H", "symbol": "Pd_Mo–H_ad", "series": ["Atoms on a site of Mo, beside an adatom of H, in monolayer MoTe₂, with what is put in changing", "Monolayers with Pd on the site of a cation beside H as an adatom, with the host changing"], "method": "Plane-wave PAW DFT in our DFT code, on a free-standing monolayer that repeats only in its plane, with no symmetry and no vibrations. r²SCAN+rVV10 made 112 rough relaxations in a cell of 36 sites at one k-point, from different sites, remade bonds, random moves and net spins, and from the lowest neutral shapes among 120 relaxations in a learned potential. The search had no starts from the learned potential PET-MAD. In 3,051 other cases its starts gave a neutral form over 0.1 eV (4% of a typical gap) below the other first starts' in 1.0%, and such a form of another defect in 2.4%. That test covered only neutral states. r²SCAN+rVV10 relaxed the lowest few at each charge in the main cell of 108 sites at Γ, and HSE06, which has no dispersion here, relaxed the lowest few of those, and each charge's shape at the next. r²SCAN+rVV10 also tried HSE06's lowest. rev-vdW-DF2 relaxed only r²SCAN+rVV10's lowest, or failing that HSE06's. Each of these three functionals has its own lattice, which is held. Forces were brought under 0.025 eV/Å. The charges from −2 to +2 were tried. The screened hybrid is a single point on HSE06's structure. It is r²SCAN with a share of exact exchange that follows the sheet's calculated screening, from 5% at short range to 100% at long range. Spin–orbit coupling is only in the values that name it, which are single points with any moment along the normal. Each listed charge's lowest state in the main cell was tested by our DFT code's search for lower electronic states. A charged cell is corrected to a lone defect by our own form of the dielectric-slab correction (after Komsa and others, Phys. Rev. X 4, 031044), with r²SCAN+rVV10's static polarisabilities and the far atoms' potentials.", "lab_check_and_known_error": "This kind missed its lab check for levels, sites and ionisation energies, and passed it for the type of doping. The levels were measured by tunnelling in Mo and W dichalcogenides on substrates, while these sheets are free, and are themselves uncertain by 0.1 to 0.35 eV. With spin–orbit shifts added, HSE06's one-electron levels missed 21 measured depths by 0.30 eV on average (14% of the gap, against a mark of 10%), mostly by being shallower, and ordered 87% of clearly different pairs rightly. Its charge transition levels missed 12 by 0.29 eV (15%), the screened hybrid's by 0.27 (14%), and both ordered only 55% rightly. HSE06 had the measured type of doping in 24 of 26 cases, and the site, shape or spin in 10 of 14, some of them measured on thicker crystals, and two hosts' ionisation energies missed by 3% on average. Before doubtful measurements were set aside those were 25 of 29, 10 of 15 and, for three hosts, 6%. No formation energy was checked against a measurement. In r²SCAN+rVV10, and mostly in Mo and W dichalcogenides, a cell about twice as large moved formation energies and levels by 0.02 eV on average (under 1% of the mean energy or gap), though a shallow carrier's can move by 0.2. In that functional VASP repeated 49 formation energies to 0.02 eV on average (0.7% of their mean size), and 99 levels to under 0.01 eV (0.3% of the gap). In 59 cases from across this kind, a search with three times the starts found an HSE06 state that was over 0.1 eV lower (4% of a typical gap) at 10 of 195 charges, by up to 0.85 eV, though at none in a Mo or W dichalcogenide.", "definitions": "A defect counts as named while its guests stay near their sites and no other atom leaves its own by most of a bond. Other defects of the same atoms, such as swaps, weren't searched in full. Charge transition levels are thermodynamic, between the lowest shapes and spins found at each charge, and include the weakly screened energy of charging a sheet in vacuum. Of the band gaps, only the screened hybrid's and G₀W₀'s have that energy too, so a level just beyond another method's edge (a negative depth) can be inside a free sheet's gap. The screened hybrid's depths can be a few tenths of an eV too large, as its gap is mostly wider than G₀W₀'s and lacks spin–orbit coupling. A substrate or a dielectric would narrow the gap, and make donors and acceptors shallower. A carrier spreads over the cell if its mean weight on the outer half of the atoms is over 60% of that on all. A charge that is only such a carrier isn't counted, and a method that doesn't hold a charge has no value for its levels. A defect that is positive at mid-gap acts as a donor, and one that is negative as an acceptor, while a neutral one may still be a deep trap. There two charges are given where a level lies within 0.1 eV, and a neutral defect's spread carrier counts as given up. The screening length is 2π times the in-plane polarisability. One-electron levels are Kohn–Sham eigenvalues above that method's valence band, aligned by the far atoms with no charge correction. They're among the ten bands on either side of the last filled one, less those that spread over the cell. Without spin or spin–orbit coupling each holds two electrons. HSE06's solid reservoirs have r²SCAN+rVV10's cells, which are scaled to its own minimum unless they hold layers, chains or molecules. In a limit that is rich in one of the host's elements, the monolayer sets the other's, and no further compound is considered. A method in which the monolayer is unstable against its elements has no such limits. Heights count from the bent sheet, and nearest atoms are in Å from the defect's middle, with z along the normal. Moments are Hirshfeld's. A small v is a vacancy.", "notes": ["HSE06 suits metals poorly, so its formation energies that rest on metallic Pd are less sure, though the levels don't rest on that. In HSE06, r²SCAN+rVV10 and rev-vdW-DF2 that metal has a cohesion of about 3.0, 4.4 and 4.0 eV an atom.", "Pd_Mo–H_ad(+1) has another spin within 0.05 eV in HSE06, so its spin is undecided.", "Pd_Mo–H_ad(+1) has opposed moments in HSE06, which favours them, so it may be a broken-symmetry stand-in for the true spin state. Its largest moment is 0.7 μB there, and 0.6 in r²SCAN+rVV10.", "Pd_Mo–H_ad(0) has another spin within 0.05 eV in HSE06, so its spin is undecided.", "Pd_Mo–H_ad(0) has opposed moments in HSE06, which favours them, so it may be a broken-symmetry stand-in for the true spin state. Its largest moment is 0.8 μB there, and 0.6 in r²SCAN+rVV10.", "Pd_Mo–H_ad(0) ended with other moments in rev-vdW-DF2 than it started with.", "Pd_Mo–H_ad(-1) has opposed moments in HSE06, which favours them, so it may be a broken-symmetry stand-in for the true spin state. Its largest moment is 0.8 μB there, and 0.6 in r²SCAN+rVV10.", "Pd_Mo–H_ad(-2) has opposed moments in HSE06, which favours them, so it may be a broken-symmetry stand-in for the true spin state. Its largest moment is 0.8 μB there, and 0.7 in r²SCAN+rVV10.", "In HSE06 the level to the charge +2 lies well inside the valence band, and isn't listed."], "host_values": {"lattice_constants_Å": {"HSE06": [3.512], "r²SCAN+rVV10": [3.54], "rev-vdW-DF2": [3.538]}, "bonds_in_HSE06_Å": {"Mo–Te": [2.7]}, "band_gap_eV": {"HSE06": 1.57, "screened hybrid": 1.9, "r²SCAN+rVV10": 1.17, "rev-vdW-DF2": 1.11, "r²SCAN+rVV10 with spin–orbit coupling": 1.04, "G₀W₀ from r²SCAN, on HSE06's structure": 1.67}, "valence_band_from_the_vacuum_eV": {"HSE06": -5.22, "screened hybrid": -5.4, "r²SCAN+rVV10": -5.08, "rev-vdW-DF2": -5.08, "r²SCAN+rVV10 with spin–orbit coupling": -4.95}, "static_screening_length_in_r²SCAN+rVV10_Å": 67.6, "carriers_trapped_by_the_perfect_sheet": {"about": "In the same cells and methods, the sheet with no defect was searched for a pair of holes or of electrons that traps itself, from joined atoms and broken bonds, and in HSE06 for a single carrier, from a few distortions. A positive depth means that they are lower trapped than in the band, and a negative one that the state is metastable. No barrier to trapping was calculated, and none of this was checked against a measurement.", "states": [{"carriers": "an electron", "structure_in_HSE06": "No bond is made or broken. The largest moment is 0.78 μB, on Mo.", "transition": "(0/-1)", "below_the_conduction_band_eV": {"HSE06": -0.06, "screened hybrid": 0.02}}, {"carriers": "two electrons", "structure_in_HSE06": "No bond is made or broken. The largest moment is 0.80 μB, on Mo.", "transition": "(0/-2)", "below_the_conduction_band_eV": {"HSE06": -0.33, "screened hybrid": -0.24}}]}, "formation_energy_eV_per_formula_unit": {"HSE06": -1.0, "r²SCAN+rVV10": -0.66, "rev-vdW-DF2": -0.53}}, "formation_energy_when_neutral_eV": {"from fcc Pd, H₂ gas and bcc Mo": {"HSE06": 1.93, "r²SCAN+rVV10": 2.11, "rev-vdW-DF2": 2.09}, "on the two limits": "They are lower bounds, since a guest's own compounds with the host's elements may form first, which can raise them by several eV.", "Mo-rich, with Pd from fcc Pd and H from H₂ gas": {"HSE06": 1.93, "r²SCAN+rVV10": 2.11, "rev-vdW-DF2": 2.09}, "Te-rich, with Pd from fcc Pd and H from H₂ gas": {"HSE06": 0.93, "r²SCAN+rVV10": 1.45, "rev-vdW-DF2": 1.55}}, "energy_to_part_it_into_its_two_neutral_defects_eV": {"HSE06": 1.54, "r²SCAN+rVV10": 1.56, "rev-vdW-DF2": 1.64}, "charge_with_the_Fermi_level_at_mid_gap": {"HSE06": "0 or -1", "screened hybrid": "0", "r²SCAN+rVV10": "0", "rev-vdW-DF2": "0"}, "charges_stable_within_the_gap": {"HSE06": [1, 0, -1], "screened hybrid": [1, 0, -1]}, "charge_transition_levels": [{"transition": "(+1/0)", "from_the_vacuum_eV": {"HSE06": -4.89, "screened hybrid": -4.82, "r²SCAN+rVV10": -4.86, "rev-vdW-DF2": -4.98, "r²SCAN+rVV10 with spin–orbit coupling": -4.84}, "above_the_valence_band_eV": {"HSE06": 0.33, "screened hybrid": 0.58, "r²SCAN+rVV10": 0.21, "rev-vdW-DF2": 0.1, "r²SCAN+rVV10 with spin–orbit coupling": 0.11}, "below_the_conduction_band_eV": {"HSE06": 1.24, "screened hybrid": 1.32, "r²SCAN+rVV10": 0.96, "rev-vdW-DF2": 1.0, "r²SCAN+rVV10 with spin–orbit coupling": 0.93}}, {"transition": "(0/-1)", "from_the_vacuum_eV": {"HSE06": -4.36, "screened hybrid": -4.29, "r²SCAN+rVV10": -4.33, "rev-vdW-DF2": -4.35, "r²SCAN+rVV10 with spin–orbit coupling": -4.31}, "above_the_valence_band_eV": {"HSE06": 0.85, "screened hybrid": 1.11, "r²SCAN+rVV10": 0.75, "rev-vdW-DF2": 0.73, "r²SCAN+rVV10 with spin–orbit coupling": 0.64}, "below_the_conduction_band_eV": {"HSE06": 0.72, "screened hybrid": 0.79, "r²SCAN+rVV10": 0.43, "rev-vdW-DF2": 0.38, "r²SCAN+rVV10 with spin–orbit coupling": 0.4}}, {"transition": "(-1/-2)", "from_the_vacuum_eV": {"HSE06": -3.39, "screened hybrid": -3.39, "r²SCAN+rVV10": -3.46, "rev-vdW-DF2": -3.42, "r²SCAN+rVV10 with spin–orbit coupling": -3.44}, "above_the_valence_band_eV": {"HSE06": 1.83, "screened hybrid": 2.01, "r²SCAN+rVV10": 1.62, "rev-vdW-DF2": 1.66, "r²SCAN+rVV10 with spin–orbit coupling": 1.5}, "below_the_conduction_band_eV": {"HSE06": -0.26, "screened hybrid": -0.11, "r²SCAN+rVV10": -0.45, "rev-vdW-DF2": -0.56, "r²SCAN+rVV10 with spin–orbit coupling": -0.47}, "notes_on_the_results": {"caution": ["In HSE06 and the screened hybrid the perfect sheet's own level for trapped electrons is deeper than this one or within 0.2 eV of it, so in this step the defect holds them little better, if at all."]}}], "agreement_of_the_methods": "HSE06, r²SCAN+rVV10 and rev-vdW-DF2 agree on the sign of the formation energy from the elements, and span 0.18 eV, or 9% of the largest. HSE06, screened hybrid, r²SCAN+rVV10 and rev-vdW-DF2 agree on its charge at mid-gap, though a level lies close to there. From the vacuum, the 4 functionals' (+1/0) levels span 0.16 eV, or 10% of HSE06's gap. From the vacuum, the 4 functionals' (0/-1) levels span 0.07 eV, or 4% of HSE06's gap. From the vacuum, the 4 functionals' (-1/-2) levels span 0.07 eV, or 4% of HSE06's gap.", "states": [{"charge": 1, "method": "HSE06", "net_spin_μB": 0, "structure": "One Pd lies 0.20 Å along the normal and 0.66 Å sideways from a site of Mo, with 5 Te at 2.59 (×2), 2.62 (×2) and 2.76 Å and 2 Mo at 3.07 Å. From it, that site's other neighbours are 1 Te at 3.53 Å. One H lies 1.34 Å beyond the sheet's outer plane of atoms, leaning from its nearest atom, with 1 Te at 1.69 Å. The Pd and the H are 5.20 Å apart.", "largest_moments_μB": ["Mo 0.71", "Mo -0.71", "Mo 0.33", "Mo -0.33", "Mo 0.14", "Mo -0.14", "Mo -0.13"], "Bader_charges_e": ["Pd -0.31", "H -0.24"], "one_electron_levels_in_the_gap_eV": {"HSE06": ["0.99: up, empty, 65% on Mo, 31% on Te", "1.06: up, empty, 57% on Mo, 35% on Te, 8% on Pd", "1.47: up, empty, 68% on Mo, 28% on Te", "0.99: down, empty, 65% on Mo, 31% on Te", "1.06: down, empty, 57% on Mo, 35% on Te, 8% on Pd", "1.47: down, empty, 68% on Mo, 28% on Te"], "r²SCAN+rVV10 with spin–orbit coupling": ["0.49 (×2): empty", "0.61 (×2): empty", "0.97 (×2): empty"]}, "charge_correction_eV": 0.66, "nearest_atoms": ["Pd 1.70 0.98 -0.20", "H -1.70 -0.98 3.21", "Te -0.72 -0.41 1.96", "Te -0.47 -0.27 -1.36", "Te 1.09 2.88 -1.86", "Te 3.04 -0.49 -1.86", "Te 1.11 2.73 1.66", "Te 2.92 -0.40 1.66", "Te -2.44 -3.49 1.91", "Te -4.24 -0.37 1.91", "Mo 4.74 0.60 -0.08", "Mo 2.89 3.81 -0.08", "Mo -0.68 -2.52 0.15", "Mo -2.52 0.67 0.15", "Mo -0.72 3.82 -0.01", "Mo 2.94 -2.53 -0.01", "Te 4.65 2.69 -1.84", "Te 4.63 2.67 1.69", "Te 1.19 -3.45 1.86", "Te -2.39 2.76 1.86", "Mo -4.11 -2.37 0.08"], "next_states_found": [{"higher_by_eV": {"HSE06": 0.01}, "net_spin_μB": 2, "structure": "One Pd lies 0.21 Å along the normal and 0.65 Å sideways from a site of Mo, with 5 Te at 2.59 (×2), 2.62 (×2) and 2.76 Å and 2 Mo at 3.07 Å. From it, that site's other neighbours are 1 Te at 3.53 Å. One H lies 1.34 Å beyond the sheet's outer plane of atoms, leaning from its nearest atom, with 1 Te at 1.69 Å. The Pd and the H are 5.20 Å apart."}, {"higher_by_eV": {"HSE06": 0.31}, "net_spin_μB": 0, "structure": "One Pd lies 0.20 Å along the normal and 0.61 Å sideways from a site of Mo, with 5 Te at 2.59 (×2), 2.63, 2.65 and 2.75 Å and 3 Mo at 3.04, 3.18 and 3.40 Å. From it, that site's other neighbours are 1 Te at 3.48 Å. One H lies 1.31 Å beyond the sheet's outer plane of atoms, leaning from its nearest atom, with 1 Te at 1.69 Å. The Pd and the H are 5.15 Å apart."}]}, {"charge": 0, "method": "HSE06", "net_spin_μB": 1, "structure": "One Pd lies 0.21 Å along the normal and 0.68 Å sideways from a site of Mo, with 5 Te at 2.59 (×2), 2.61 (×2) and 2.76 Å and 2 Mo at 3.04 and 3.09 Å. From it, that site's other neighbours are 1 Te at 3.54 Å. One H lies 1.34 Å beyond the sheet's outer plane of atoms, leaning from its nearest atom, with 1 Te at 1.69 Å. The Pd and the H are 5.20 Å apart.", "largest_moments_μB": ["Mo -0.77", "Mo 0.75", "Mo 0.66", "Mo 0.26", "Mo 0.18", "Mo 0.13", "Mo -0.12"], "Bader_charges_e": ["Pd -0.31", "H -0.25"], "one_electron_levels_in_the_gap_eV": {"HSE06": ["0.18: up, filled, 64% on Mo, 31% on Te", "1.08: up, empty, 57% on Mo, 37% on Te, 6% on Pd", "1.50: up, empty, 65% on Mo, 30% on Te", "0.22: down, filled, 63% on Mo, 34% on Te", "1.04: down, empty, 66% on Mo, 30% on Te", "1.22: down, empty, 55% on Mo, 36% on Te, 9% on Pd"], "r²SCAN+rVV10 with spin–orbit coupling": ["0.17: filled", "0.21: filled", "0.54: empty", "0.65: empty", "0.75: empty", "1.01: empty"]}, "nearest_atoms": ["Pd 1.71 0.96 -0.21", "H -1.71 -0.96 3.21", "Te -0.75 -0.39 1.95", "Te -0.49 -0.24 -1.36", "Te 3.04 -0.49 -1.89", "Te 1.05 2.87 -1.83", "Te 2.92 -0.39 1.67", "Te 1.08 2.72 1.63", "Te -2.47 -3.47 1.91", "Te -4.29 -0.38 1.93", "Mo 4.73 0.60 -0.09", "Mo 2.87 3.83 -0.08", "Mo -2.59 0.63 0.15", "Mo -0.73 -2.49 0.15", "Mo 2.93 -2.50 -0.02", "Mo -0.73 3.91 -0.01", "Te 4.63 2.70 -1.84", "Te 4.60 2.68 1.68", "Te 1.16 -3.42 1.84", "Te -2.41 2.75 1.83"], "next_states_found": [{"higher_by_eV": {"HSE06": 0.01}, "net_spin_μB": 3, "structure": "One Pd lies 0.20 Å along the normal and 0.67 Å sideways from a site of Mo, with 5 Te at 2.59 (×2), 2.61 (×2) and 2.78 Å and 2 Mo at 3.04 and 3.10 Å. From it, that site's other neighbours are 1 Te at 3.56 Å. One H lies 1.36 Å beyond the sheet's outer plane of atoms, leaning from its nearest atom, with 1 Te at 1.69 Å. The Pd and the H are 5.22 Å apart."}, {"higher_by_eV": {"HSE06": 0.04}, "net_spin_μB": 1, "structure": "One Pd lies 0.20 Å along the normal and 0.67 Å sideways from a site of Mo, with 5 Te at 2.59 (×2), 2.61 (×2) and 2.78 Å and 2 Mo at 3.04 and 3.08 Å. From it, that site's other neighbours are 1 Te at 3.56 Å. One H lies 1.36 Å beyond the sheet's outer plane of atoms, leaning from its nearest atom, with 1 Te at 1.69 Å. The Pd and the H are 5.23 Å apart. Its moments are opposed (a broken-symmetry state), so this isn't a true gap between multiplets."}]}, {"charge": -1, "method": "HSE06", "net_spin_μB": 0, "structure": "One Pd lies 0.21 Å along the normal and 0.72 Å sideways from a site of Mo, with 5 Te at 2.59 (×4) and 2.78 Å and 2 Mo at 3.05 Å. From it, that site's other neighbours are 1 Te at 3.57 Å. One H lies 1.36 Å beyond the sheet's outer plane of atoms, leaning from its nearest atom, with 1 Te at 1.70 Å. The Pd and the H are 5.24 Å apart.", "largest_moments_μB": ["Mo -0.78", "Mo -0.78", "Mo 0.76", "Mo 0.76", "Mo 0.16", "Mo 0.16", "Mo -0.12"], "Bader_charges_e": ["Pd -0.30", "H -0.26"], "one_electron_levels_in_the_gap_eV": {"HSE06": ["0.11: up, filled, 69% on Mo, 30% on Te", "0.24: up, filled, 65% on Mo, 30% on Te, 5% on Pd", "1.35: up, empty, 52% on Mo, 40% on Te, 8% on Pd", "0.21: down, filled, 62% on Mo, 34% on Te", "0.29: down, filled, 63% on Mo, 35% on Te", "1.26: down, empty, 58% on Mo, 33% on Te, 8% on Pd"], "r²SCAN+rVV10 with spin–orbit coupling": ["0.14: filled", "0.23 (×2): filled", "0.28: filled", "0.80: empty", "0.89: empty"]}, "charge_correction_eV": 0.63, "nearest_atoms": ["Pd 1.71 0.99 -0.21", "H -1.71 -0.99 3.23", "Te -0.76 -0.44 1.94", "Te -0.49 -0.28 -1.34", "Te 1.04 2.87 -1.86", "Te 3.00 -0.54 -1.86", "Te 1.06 2.71 1.63", "Te 2.88 -0.43 1.63", "Te -4.31 -0.42 1.93", "Te -2.52 -3.52 1.93", "Mo 2.85 3.81 -0.09", "Mo 4.72 0.56 -0.09", "Mo -2.60 0.58 0.15", "Mo -0.80 -2.54 0.15", "Te 4.60 2.65 -1.83", "Mo -0.74 3.89 -0.01", "Mo 3.00 -2.59 -0.01", "Te 4.57 2.64 1.67", "Te -2.42 2.71 1.82", "Te 1.14 -3.45 1.82"], "next_states_found": [{"higher_by_eV": {"HSE06": 0.05}, "net_spin_μB": 2, "structure": "One Pd lies 0.21 Å along the normal and 0.71 Å sideways from a site of Mo, with 5 Te at 2.59 (×4) and 2.77 Å and 2 Mo at 3.04 Å. From it, that site's other neighbours are 1 Te at 3.59 Å. One H lies 1.37 Å beyond the sheet's outer plane of atoms, leaning from its nearest atom, with 1 Te at 1.70 Å. The Pd and the H are 5.25 Å apart. Its moments are opposed (a broken-symmetry state), so this isn't a true gap between multiplets."}, {"higher_by_eV": {"HSE06": 0.08}, "net_spin_μB": 4, "structure": "One Pd lies 0.20 Å along the normal and 0.70 Å sideways from a site of Mo, with 5 Te at 2.59 (×4) and 2.79 Å and 2 Mo at 3.06 Å. From it, that site's other neighbours are 1 Te at 3.61 Å. One H lies 1.39 Å beyond the sheet's outer plane of atoms, leaning from its nearest atom, with 1 Te at 1.70 Å. The Pd and the H are 5.27 Å apart."}]}, {"charge": -2, "method": "HSE06", "net_spin_μB": 1, "structure": "One Pd lies 0.20 Å along the normal and 0.78 Å sideways from a site of Mo, with 5 Te at 2.59 (×4) and 2.84 Å and 2 Mo at 3.03 Å. From it, that site's other neighbours are 1 Te at 3.61 Å. One H lies 1.37 Å beyond the sheet's outer plane of atoms, leaning from its nearest atom, with 1 Te at 1.70 Å. The Pd and the H are 5.27 Å apart.", "largest_moments_μB": ["Mo 0.81", "Mo 0.81", "Mo -0.66", "Mo -0.63", "Mo 0.21", "Mo 0.17", "Mo 0.10"], "Bader_charges_e": ["Pd -0.29", "H -0.28"], "one_electron_levels_in_the_gap_eV": {"HSE06": ["0.25: up, filled, 62% on Mo, 35% on Te", "0.34: up, filled, 63% on Mo, 35% on Te", "0.83: up, filled, 58% on Mo, 33% on Te, 9% on Pd", "0.20: down, filled, 69% on Mo, 30% on Te", "0.44: down, filled, 64% on Mo, 31% on Te, 6% on Pd", "1.44: down, empty, 57% on Mo, 37% on Te, 6% on Pd"], "r²SCAN+rVV10 with spin–orbit coupling": ["0.26 (×2): filled", "0.33: filled", "0.39: filled", "0.65: filled", "0.96: empty"]}, "charge_correction_eV": 2.57, "nearest_atoms": ["Pd 1.73 1.00 -0.20", "H -1.73 -1.00 3.24", "Te -0.80 -0.46 1.91", "Te -0.54 -0.31 -1.31", "Te 2.98 -0.54 -1.86", "Te 1.02 2.85 -1.86", "Te 2.86 -0.44 1.63", "Te 1.05 2.69 1.63", "Te -4.36 -0.46 1.94", "Te -2.58 -3.54 1.94", "Mo 4.72 0.56 -0.09", "Mo 2.85 3.81 -0.09", "Mo -2.67 0.50 0.14", "Mo -0.90 -2.56 0.14", "Te 4.58 2.65 -1.84", "Mo -0.75 3.89 -0.02", "Mo 2.99 -2.59 -0.02", "Te 4.56 2.63 1.68", "Te -2.42 2.66 1.78", "Te 1.09 -3.43 1.78"]}], "lowest_neutral_shapes_of_the_search": [{"method": "r²SCAN+rVV10, roughly, in the small cell", "above_the_lowest_eV": 0.0, "net_spin_μB": 3, "structure": "One Pd lies 0.21 Å along the normal and 0.67 Å sideways from a site of Mo, with 5 Te at 2.61 (×2), 2.63 (×2) and 2.79 Å and 2 Mo at 3.07 and 3.09 Å. From it, that site's other neighbours are 1 Te at 3.54 Å. One H lies 1.36 Å beyond the sheet's outer plane of atoms, leaning from its nearest atom, with 1 Te at 1.70 Å. The Pd and the H are 5.21 Å apart."}, {"method": "r²SCAN+rVV10, roughly, in the small cell", "above_the_lowest_eV": 0.28, "net_spin_μB": 1, "structure": "One Pd lies 0.21 Å along the normal and 0.71 Å sideways from a site of Mo, with 5 Te at 2.60 (×2), 2.63 (×2) and 2.78 Å and 2 Mo at 3.02 and 3.13 Å. From it, that site's other neighbours are 1 Te at 3.91 Å. One H lies 1.68 Å along the normal and 0.81 Å sideways from a site of Mo, with 1 Te at 1.68 Å. The Pd and the H are 2.45 Å apart."}], "run_times": ["r²SCAN+rVV10 single point in our DFT code (36 atoms): 14 s on 4 vCPUs (AMD EPYC).", "r²SCAN+rVV10 rough relaxations of the search, up to eight in turn, in our DFT code, 20 runs (37 atoms): 82 to 3,120 s each on 4 vCPUs (AMD EPYC 9755).", "relaxations with a learned potential, and not DFT (37 atoms): 8 s on one shared H100.", "r²SCAN+rVV10 single point in our DFT code, 7 runs (108 to 109 atoms): 46 to 449 s each on 16 vCPUs (AMD EPYC, AMD EPYC 9755, Intel Xeon 6975P-C).", "r²SCAN+rVV10 relaxation in our DFT code, 12 runs (109 atoms): 253 to 704 s each on 16 vCPUs (AMD EPYC 9755).", "HSE06 single point in our DFT code (108 atoms): 408 s on 16 vCPUs (AMD EPYC).", "HSE06 relaxation in our DFT code, 15 runs (109 atoms): 18 to 52 s each on one H100.", "HSE06 search for a lower electronic state in our DFT code, 5 runs (109 atoms): 74 to 139 s each on one H100.", "r²SCAN+rVV10 search for a lower electronic state in our DFT code, 4 runs (109 atoms): 1,150 to 1,247 s each on 16 vCPUs (AMD EPYC 9755).", "screened hybrid single point in our DFT code (108 atoms): 43 s on one H200.", "screened hybrid single point with a search for a lower electronic state in our DFT code, 5 runs (109 atoms): 180 to 223 s each on one H100.", "rev-vdW-DF2 single point in our DFT code (108 atoms): 52 s on 16 vCPUs (AMD EPYC).", "rev-vdW-DF2 relaxation with a search for a lower electronic state in our DFT code, 5 runs (109 atoms): 762 to 1,288 s each on 16 vCPUs (AMD EPYC 9755).", "r²SCAN+rVV10 spin–orbit single point in our DFT code (108 atoms): 17 s on one H100.", "r²SCAN+rVV10 spin–orbit single point with a search for a lower electronic state in our DFT code, 5 runs (109 atoms): 72 to 85 s each on one H100.", "r²SCAN+rVV10 search for a lower electronic state in our DFT code, in which at least one calculation stopped for want of memory, 2 runs (109 atoms): 606 to 627 s each on 16 vCPUs (AMD EPYC 9755).", "r²SCAN+rVV10 search for a lower electronic state in our DFT code, 2 runs (109 atoms): 79 to 100 s each on one H100."]}